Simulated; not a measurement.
{"formula": "Al2Se3", "space_group": "Cc", "property": "second-order optical susceptibility", "method": {"name": "r²SCAN perturbation theory to third order, for the electrons at low frequency with the ions held, on the structure from r²SCAN+rVV10", "program": "The DFT code, with our own scripts for the figures over directions", "known_error": "In our tests on 17 crystals with gaps over 1.5 eV in r²SCAN, a main entry was typically 15% from the one measured with infrared light and at worst 3 times it, in NaNO₂, and small entries were far rougher."}, "notes": ["The response has local fields but no excitons, and keeps r²SCAN's own gap, which is about 2.5 eV on its k-mesh, though a mesh can miss the band edges.", "d is half of χ⁽²⁾, in Voigt's notation with x along a, y along b and z normal to both. Symmetry, and Kleinman's at low frequency, gives the entries that aren't listed, and all change sign in the inverted crystal.", "A powder's d is Kurtz and Perry's root mean square over orientations, which ignores phase matching. The largest d is a size, without its sign.", "The remaining notes are on the crystal's structure and ground state.", "A crystal with this formula and space group has been made, but this one began from another, predicted structure, and needn't have the same arrangement of atoms.", "The gap in r²SCAN+rVV10 is typically 20 to 30% too narrow, by our tests."], "caution": "The crystal's structure or ground state is in some doubt; see the notes after the results.", "structure": {"cell": {"a": 6.68, "b": 11.725, "c": 6.656, "beta": 108.64}, "sites": [["Al", "4a", 0, 0.0847, 0], ["Al", "4a", 0.0314, 0.2525, 0.5026], ["Se", "4a", 0.1352, 0.4152, 0.3644], ["Se", "4a", 0.1457, 0.2542, 0.8877], ["Se", "4a", 0.1586, 0.0792, 0.3837]], "relaxed_in": "r²SCAN+rVV10", "starting_structure": "a calculated one from the Alexandria database"}, "values": {"powder_d_pm_per_V": 12.6, "largest_d_with_pump_and_harmonic_polarised_alike_pm_per_V": 19.1, "light_polarised_for_that_d": "at θ = 3° from z and φ = 0° from x", "d_pm_per_V": {"d33": 19.0, "d12": 12.8, "d11": -12.1, "d32": -8.13, "d31": -6.19, "d13": 1.49}, "refractive_indices_for_light_polarised": {"at θ = 59° from z and φ = 0° from x": 2.334, "along b": 2.335, "at θ = 31° from z and φ = 180° from x": 2.367}, "miller_ratio_pm_per_V": 0.138}, "ground_state": {"method": "r²SCAN+rVV10", "program": "dft", "energy_above_hull_meV_per_atom": 5, "magnetic_order": "none"}, "notes_on_the_results": {"notes": ["Miller's ratio is the powder's d over the cube of the mean linear susceptibility. The run bounds its own numerical error at 0.02 pm/V in an entry of d.", "The remaining notes are on the crystal's structure and ground state.", "The crystal lies 5 meV per atom above another structure of this formula, one built by analogy with a form of GaCrSe₃, in space group Pnma."]}, "run_times": {"this_property": ["r²SCAN DFPT Raman tensors and χ⁽²⁾ with their ground state (10 atoms, 4×4×4 k-mesh, 6×6×6 k-mesh for the density and further k-points of its own for the field's response): 7.1 min on 16 vCPUs (Intel Xeon)."]}}